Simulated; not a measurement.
{"formula": "ScF3", "space_group": "Pm-3m", "property": "point defect", "of": {"defect": "Mg on Sc's site"}, "method": {"name": "r²SCAN supercell at one k-point, searched from several starting structures in PBEsol, relaxed in VASP, given its energies by single points in our DFT code, corrected for its size, and set against HSE06's band edges", "program": "VASP 6.6.1 for the supercells' structures, with our DFT code for their energies, our DFT code for the band edges and the permittivity, and pydefect 0.10.1 for the correction", "known_error": "Twenty-four acceptors' levels were 0.26 eV from measured ones on average, and mostly too deep, and localised holes were up to 0.8 eV too deep; formation energies were 0.5 eV off for Schottky and Frenkel pairs, nearly all in halides, and a like calculation of neutral oxygen vacancies was 0.8 eV off. All those tests but the oxygen vacancies' had VASP's energies for the supercells, and not our DFT code's. The cells weren't relaxed again in our DFT code, which would usually change the energies only slightly. A capture's relaxation and emission peak are more sensitive to that."}, "notes": ["The remaining notes are on the crystal's structure and ground state.", "The gap of a halide in r²SCAN is typically 25 to 35% too narrow, by our tests."], "caution": "Some of these results are doubtful; see the notes after them.", "structure": {"cell": {"a": 4.03}, "sites": [["Sc", "1a", 0, 0, 0], ["F", "3d", 0.5, 0, 0]], "relaxed_in": "r²SCAN", "starting_structure": "a calculated one from the Materials Project"}, "values": {"host_band_gap_eV": 8.8, "stable_charges": [0, -1], "further_charges_may_be_stable": true, "transition_levels": [{"charges": "0/-1", "above_valence_band_eV": 2.76, "below_conduction_band_eV": 6.03, "kind": "hole localised at the defect"}], "formation_energy_with_fermi_level_at_valence_band_top_eV": {"+1": 1.6, "0": 1.1, "-1": 3.87}, "formation_energy_with_fermi_level_in_mid_gap_eV": -0.53, "growth_for_these_energies": {"favours_the_defect": "most", "chemical_potentials_from_elements_at_0_K_eV": {"Mg": -9.33, "Sc": -13.75}, "in_equilibrium_with": ["F₂ gas at 1000 K and 1 bar", "solid MgF₂ from the Materials Project"]}, "unpaired_electrons": {"0": 1, "-1": 0}, "capture_of_a_carrier": {"charge_before": 0, "captures": "electron", "zero_phonon_line_eV": 6.03, "relaxation_energy_eV": 2.29, "mean_phonon_energy_meV": 45, "huang_rhys_factor": 51.3, "classical_barrier_to_nonradiative_capture_eV": 1.54, "emission_peak_if_radiative_eV": 3.75, "emission_width_at_300_K_eV": 0.9}}, "ground_state": {"method": "r²SCAN", "program": "our DFT code", "energy_above_hull_meV_per_atom": 0, "magnetic_order": "none"}, "notes_on_the_results": {"notes": ["Charges from +3 to −1 were calculated, in a supercell of 48 atoms whose images lie 9.9 Å apart. There, at one mean-value k-point, away from Γ, VASP relaxed 17 defect structures with PBEsol, and then, with r²SCAN, the best at each charge that the defect held. A relaxation stops, often at its first step in the second functional, once it is predicted to gain under 4 meV more in the first or 8 meV in the second, and that gain is counted. One that runs out of steps may have up to 50 meV left. The size correction (after Kumagai and Oba) uses a static permittivity of 7.4.", "Aligned by the mean electrostatic potential, HSE06's valence-band top lies 1.04 eV below r²SCAN's, and its conduction-band bottom 0.73 eV above r²SCAN's, whose gap is 7.03 eV with the supercell's settings. Unless it is said below, a deep level stays put while those edges move, so its depth changes by that edge's shift.", "The formation energies and levels are from single points in our DFT code with r²SCAN, at the same k-point, on the structures that VASP relaxed: the perfect cell's and the defect's at charges of +1, 0 and −1, and also as the trapped hole distorts it. The elements' energies are our DFT code's too, as the chemical potentials are. The structures, the spins, the orbitals that decide which states count and the relaxation that follows a capture are VASP's. So are r²SCAN's own gap and band edges above, and the energy by which the perfect crystal traps a carrier, which therefore compares only roughly with the energies here.", "At the level (0/−1) the hole is localised on a single F (one with 1 Mg and 1 Sc neighbours). Its energy is taken from the orbital that it empties, in the distorted cell with that orbital filled, since r²SCAN would spread it out, and moves with the valence-band top from r²SCAN to HSE06. It isn't known whether the defect can turn positive, since no starting structure put a second hole into the first one's distortion.", "At a charge of −1, it has 6 F at 1.99 Å, where Sc had 6 F at 2.02 Å. At a charge of 0 the defect has the localised hole. 94% of its orbital is on one F. The F's bond to Sc, of 1.96 Å, lengthens by 0.41 Å, and its bond to Mg, of 1.98 Å, lengthens by 0.14 Å.", "At a charge of +1 it or the atoms near it can rearrange, but the best such structure that was found misses being stable by 0.50 eV where it comes nearest: it has 5 F at 1.86 to 2.15 Å, where Sc had 6 F at 2.02 Å (of which 1 F is now 2.99 Å away), and lies 0.4 Å off the site, and one F atom has moved 1.8 Å off its site, and two F have formed a bond of 1.62 Å.", "At a charge of 0 the defect can capture an electron from the conduction-band bottom, which frees 6.03 eV. The atoms then move, by 3.6 amu^½ Å in mass-weighted distance, and give 2.29 eV to phonons, so the emission peaks at 3.75 eV. Of that relaxation, 0.72 eV is the correction for the cell's size, mostly for the ions' polarisation beyond it. The motion and its forces are only those within the cell. By the forces that set off that motion, the phonons' mean energy is 45 meV, and so the Huang–Rhys factor is 51. That makes the band 0.75 eV wide at half its height in the cold, and 0.90 eV at 300 K. The two states' parabolas cross 1.5 eV up, which is the classical barrier to capture without light. Any error in HSE06's gap passes into these energies. Stiff modes rule the phonons' mean energy, so the Huang–Rhys factor is a lower bound. The electron is taken from its band's edge, though by this method it first traps itself in this crystal, by 0.89 eV, which would lower the zero-phonon line by as much. In our tests in GaN, this method's emission peaks were 0.15 to 0.9 eV too low.", "By this method a hole also traps itself in the perfect crystal, by 1.77 eV, so no more than the rest of its depth binds it to the defect.", "F₂ is taken as no richer than at 1000 K and 1 bar, and all else is at 0 K. With the Fermi level less than 4.93 eV below the conduction-band bottom its energy is below zero, so it would form until it had pushed the Fermi level back.", "Only the nearest neighbours are listed, so longer bonds may be left out. HSE06 often makes so wide a gap too narrow, by a few tenths of an eV or, in the widest, by over 2 eV, so levels may lie further from one edge or both than is given, and one just inside the true gap may be missed. The edges' error also passes into the formation energies of charged states, and of those with a shallow or localised carrier.", "The remaining notes are on the crystal's structure and ground state.", "The crystal's relaxation began in space group R32 with 4 atoms in the primitive cell, and ended within 0.03 Å of the higher symmetry of space group Pm-3m."]}, "run_times": {"this_property": ["Our DFT code, r²SCAN single point (4 atoms, 128 k-points): 5 s on 4 vCPUs (AMD EPYC).", "Our DFT code, HSE06 single point with band energies (4 atoms, 5×5×5 k-mesh, bands at 1 k-point): 17 s on 16 vCPUs (AMD EPYC).", "Our DFT code, r²SCAN single point with band energies (4 atoms, 7×7×7 k-mesh, bands at 4 k-points): 3 s on 4 vCPUs (AMD EPYC).", "Our DFT code, r²SCAN DFPT Γ-point phonons, permittivity and Born charges with their ground state (4 atoms, 128 k-points, further k-points of its own for the field's response): 9 s on 4 vCPUs (AMD EPYC).", "pydefect, finite-size charge corrections, 22 runs: 2 to 3 s each on 4 vCPUs (AMD EPYC), summing to 57 s.", "Our DFT code, r²SCAN single point, 5 runs (48 atoms, 1 k-point): from 9 s to 40 s (spin-polarised) on 4 vCPUs (Intel Xeon), summing to 1.7 min.", "Our DFT code, r²SCAN single point with band energies (4 atoms, 7×7×7 k-mesh, bands at 22 k-points): 7 s on 4 vCPUs (Intel Xeon).", "Its runs, timed or not, include those on the perfect crystal, and any on an element, but not those behind its hull of competing phases."]}}